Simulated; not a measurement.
{"formula": "V2PtGa", "space_group": "P4/mmm", "property": "altermagnetism and spin splitting", "method": {"name": "r²SCAN", "program": "The DFT code and BoltzTraP2 26.3.1", "known_error": "Its classing of a given order agreed with a second analysis for all 137 antiferromagnets in our tests, and r²SCAN overstated the largest splitting by 40% in the one metal that we set against photoemission (Yang et al., arXiv:2405.12575)."}, "notes": ["In the calculated order, spins are opposed in all of the V–V pairs at 2.63 Å and in none at 3.71 Å. The real crystal's pattern can be another.", "The remaining notes are on the crystal's structure and ground state.", "r²SCAN can give a metal moments that are too large, or that the real one lacks, and can choose the wrong order."], "structure": {"cell": {"a": 3.713, "c": 4.152}, "sites": [["V", "2e", 0, 0.5, 0.5], ["Pt", "1a", 0, 0, 0], ["Ga", "1c", 0.5, 0.5, 0]], "relaxed_in": "r²SCAN", "starting_structure": "a calculated one from the Alexandria database"}, "values": {"is_altermagnet": true, "largest_spin_moment_within_a_sphere_μB": 1.49, "wave_type": "d", "mean_splitting_in_the_top_1_eV_of_filled_states_eV": 0.189, "mean_splitting_in_the_bottom_1_eV_of_empty_states_eV": 0.23, "largest_splitting_in_those_filled_states_eV": 0.967, "largest_spin_polarisation_of_a_current_percent": 6, "is_clearly_below_other_sorts_of_order": false, "best_other_order_less_best_altermagnet_meV_per_magnetic_atom": 3.8}, "ground_state": {"method": "r²SCAN", "program": "dft", "energy_above_hull_meV_per_atom": 18, "magnetic_order": "antiferromagnetic"}, "notes_on_the_results": {"notes": ["It is an altermagnet, of d-wave type. No translation or inversion takes one spin's atoms to the other's, but a fourfold rotation does. So the two spins' bands are split, with a sign that changes across two surfaces through Γ. Of the orders that were searched, the best that isn't an altermagnet lies within 4 meV per V of it, which is too close to rank. An order that alternates from cell to cell is no altermagnet. For each of the 5 distinct ways to double the cell, the one that is most like this order was also run, with no atom moved from this order's own relaxed structure. The lowest of those, which alternates across the (001) planes, lies 4.6 meV per V higher. The energy that is given for the best other order counts the lowest of the doubled cells too.", "The splittings leave out spin–orbit coupling, and are between each band and the same band of the other spin at its k-point. A mean splitting is over a mesh of 1,009 k-points that is skewed to keep off the planes where symmetry allows no splitting. The largest splitting found in the top 1 eV of the filled states is 0.97 eV, between −1.67 and −0.70 eV from the Fermi level, at a point near k = (0.49, 0.01, 0.08). Bands are paired in order of energy, which understates a splitting where they cross. By BoltzTraP2, at 300 K and with one relaxation time for both spins, a current is polarised by up to 6%, one way along [0 1 0] and the other way along [1 0 0]. Here k is in the reciprocal axes of the conventional cell."]}, "run_times": {"this_property": ["r²SCAN single point with band energies (4 atoms, 3,872 k-points, bands at 504 k-points, spin-polarised): 8 s on 16 vCPUs (AMD EPYC).", "BoltzTraP2, band interpolation and Boltzmann transport for one spin (4 atoms, 5 bands, 565 irreducible k-points): 3 s on 16 vCPUs (Intel Xeon).", "r²SCAN single point, 8 runs (spin-polarised): from 21 s (4 atoms, 864 k-points) to 2.2 min (8 atoms, 432 k-points) on 4 vCPUs (Intel Xeon), summing to 10 min.", "Together these used 44 vCPU-minutes."]}}